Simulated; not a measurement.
{"fragment": "Ir(EtCp)(CO)2", "formula": "IrC9H9O2", "covered_by": "O*, 12 in the cell, or 7.4 a nm²", "abbreviations": {"EtCp": "ethylcyclopentadienyl, C7H9"}, "face": "Ir(111)", "about": "Part of a network of reactions for the thermal atomic layer deposition of Ir on itself. The slab was cut from the crystal at rev-vdW-DF2's lattice (a = 3.859 Å), and is 11.1 Å thick, with its lowest 67% of atoms held. In rev-vdW-DF2's tests of this slab with Cl, CO and an adatom, a finer k-mesh than the energies' moved an energy of adsorption by up to 0.02 eV (1.0%), a wider cell (where the site was the same) by 0.05 eV (2.3%), and more held layers by 0.06 eV (2.9%), where the percentages are of those energies' mean size.", "method": "Plane-wave PAW DFT in our DFT code. rev-vdW-DF2 made the structures and vibrations, from starts that learned potentials proposed, and r²SCAN+rVV10, optB88-vdW and RPBE are single points on those structures. optB88-vdW is close kin to rev-vdW-DF2, so their agreement shows little. RPBE has no dispersion, so it binds large fragments too weakly, to the slab and to each other. A star marks what is adsorbed. Energies are electronic, with no zero-point energy unless they say so. PET-MAD ran with D3 dispersion. The slab is Ir150, with its lowest 100 atoms held, in a cell of 1.61 nm² by 32.5 Å, with a dipole correction. Its k-mesh is 2×2 shifted for structures and 3×3 shifted for energies, which are extrapolated from a Gaussian smearing of 0.2 eV. Each energy had a search for lower electronic states. rev-vdW-DF2's also tested for a magnet, and the other methods have spin only where it found one. In a bond or a structure the slab's atoms are marked (s) and the layer's (l), and z is from the slab's highest atom under the layer alone. Atoms count as bonded within 1.22 times the sum of their covalent radii plus 0.1 Å, and hollows of different stacking aren't told apart. Wavenumbers are with the slab held still, so by the reduced mass the stretch of a bond to one of its atoms is too low, by up to about half where that atom is much the lighter. The layer is held still too, so the stretch of a heavy atom's bond to one of its light atoms can be several times too low. The layer's copies are spectators, and whatever the equation names is added to them. Every structure has that same count, which stay whole on the slab but are arranged anew, and its energy is taken against the layer alone, as its own search arranged it, which needn't be the lowest way. What is added can squeeze the spectators into the rest of a small cell, which can cost more than on a wide face at this coverage. Only a metal atom that is added, bare or in a complex, may bond to spectators, and not if one of its ligands is their like. Any other bond to one counts as another species, and so as another step. Whether such a layer would form, or last at a process's temperature, isn't tested here.", "the_layer_alone_in_rev-vdW-DF2": {"copies_by_their_bonds": {"O to 3 Ir": 12}}, "known_errors": ["Against 9 binding energies of H, O and small molecules on Ru, Rh and Ir, derived from measurements, the mean absolute error was 0.33 eV (29% of the mean size) in rev-vdW-DF2, 0.49 (43%) in r²SCAN+rVV10, 0.33 (29%) in optB88-vdW and 0.29 (25%) in RPBE. In rev-vdW-DF2, all of them were too strong. RPBE's error is mostly that of NH₃ and two alkanes, which it binds too weakly or not at all. In rev-vdW-DF2, 7 differences between them of over 0.2 eV (0.61 on average) were 25% off, and 100% had the right sign. So rev-vdW-DF2 missed our pass mark (0.2 eV and 25%, with differences under 50% off and 85% right in sign). Trends between faces are barely tested. No measured case had a halogen, a precursor or a large ligand, or was on Mo or a compound.", "In all 26 whole reactions that were checked against tabulated enthalpies (of metal halides, carbonyls and RuO₄), all four methods put the way from the gaseous precursor to the film too far uphill, by a mean 1.6 to 1.9 eV a molecule (47% to 57% of the mean size). Their spread doesn't show this error, and how it's shared among the steps is unknown.", "That check is of clean faces. Among spectators only two values were checked, water's binding among O on Ru and CO's barrier to burning among O on Rh (with 0.44 of a layer, against the measured 0.5), and the mean absolute error was 0.18 eV (20% of the mean size) in rev-vdW-DF2, 0.33 (37%) in r²SCAN+rVV10, 0.18 (21%) in optB88-vdW and 0.27 (30%) in RPBE. These are too few for a pass.", "A lower arrangement may exist. A fragment that is no step's reactant has seldom had such a start.", "Of 161 random states and tops on covered faces, a search twice as long from another seed found one lower by over 0.1 eV for 29 (18%), by 1.12 eV at most, and only a higher one for 25. It found one for 1 of the 2 that had none.", "In 14 random cases with no spin in the narrower cells, VASP's r²SCAN+rVV10 gave the saddles' heights over their two ends within 0.008 eV of this program's on average (1.0% of their mean size), and 0.04 eV at worst."], "search": "The learned potential PET-MAD relaxed 56 starts, and then 32 changes to the lowest. The starts brought the free molecule down onto the layer or into a hole in it, or took its poses from the clean face, so a lower form may lie behind a barrier. Another learned potential relaxed the lowest again. DFT relaxed 5 of the proposed structures.", "reaction": "Ir(EtCp)(CO)2(g) → Ir(EtCp)(CO)2*", "its_energy_eV": {"covered": {"rev-vdW-DF2": -2.02, "r²SCAN+rVV10": -2.62, "optB88-vdW": -1.91, "RPBE": 0.64, "range": "3.26 eV, 181% of their mean size (0.71 eV without RPBE)", "signs": "differ, but only by RPBE's"}, "clean": {"rev-vdW-DF2": -3.63, "r²SCAN+rVV10": -4.21, "optB88-vdW": -3.58, "RPBE": -1.08}}, "rise_from_the_clean_face_eV": {"rev-vdW-DF2": 1.62, "r²SCAN+rVV10": 1.59, "optB88-vdW": 1.67, "RPBE": 1.73, "range": "0.14 eV, 8% of their mean size (0.08 eV without RPBE)", "signs": "agree"}, "entrance": "PET-MAD pressed the molecule through the layer onto the slab and lifted it off in several ways, and DFT relaxed only the highest point of the lowest one or two, with the height of its centre held and springs that keep its bonds from stretching far, which can raise it. A point whose layer then moved by over 0.8 Å is passed over, so the easiest way in may be lower. It lay 2.9 Å from the slab, and at -0.78 eV against the free molecule in rev-vdW-DF2. So no clear barrier over the gas was seen, but the potential may hide one further in.", "in_rev-vdW-DF2": {"bonded": "Ir to 3 Ir; C to 1 Ir (×4)", "bonded_on_the_clean_face": "Ir to 3 Ir; C to 1 Ir (×5)", "bonds_to_the_slab_Å": {"Ir1–Ir(s)": [2.56, 2.73, 2.75], "C10–Ir(s)": [2.33], "C12–Ir(s)": [2.12], "C14–Ir(s)": [2.18], "C20–Ir(s)": [2.04]}, "own_bonds_Å": {"C2–C6": 1.52, "Ir1–C9": 2.12, "C6–C9": 1.51, "C9–C10": 1.49, "C10–C12": 1.5, "C12–C14": 1.53, "Ir1–C16": 2.19, "C9–C16": 1.45, "C14–C16": 1.5, "Ir1–C18": 1.86, "C18–O19": 1.16, "Ir1–C20": 2.05, "C20–O21": 1.18}, "bader_charge_e": 0.11, "bader_charges_e": {"Ir1": 0.47, "C2": 0.04, "C6": 0.07, "C9": -0.08, "C10": -0.09, "C12": -0.09, "C14": -0.09, "C16": -0.1, "C18": 0.97, "O19": -1.08, "C20": 0.85, "O21": -1.06}, "work_function_eV": {"the_layer_alone": 6.26, "with_it": 5.41}, "wavenumbers_cm-1": "57 64 70 74 81 93 102 139 152 187 196 224 249 273 290 359 375 413 435 442 463 491 513 526 559 609 642 735 766 838 849 889 930 944 953 975 990 1019 1043 1056 1120 1154 1206 1232 1235 1250 1327 1363 1371 1417 1450 1454 1837 2005 2891 2907 2952 2958 2998 3021 3034 3064 3081", "to_the_nearest_spectators_Å": ["H11–O(l) 2.27", "H15–O(l) 2.39", "H11–O(l) 2.70"], "structure_Å": "Ir1 0.00 0.00 2.07; C2 -0.40 -0.75 5.58; H3 -0.85 0.24 5.79; H4 0.64 -0.59 5.25; H5 -0.36 -1.30 6.53; C6 -1.20 -1.54 4.55; H7 -2.17 -1.84 5.00; H8 -0.68 -2.48 4.31; C9 -1.54 -0.84 3.26; C10 -2.27 -1.58 2.20; H11 -2.33 -2.66 2.36; C12 -3.52 -0.81 1.91; H13 -4.40 -1.09 2.53; C14 -3.05 0.64 2.09; H15 -3.81 1.36 2.41; C16 -1.89 0.56 3.04; H17 -1.76 1.34 3.79; C18 0.93 1.10 3.25; O19 1.50 1.83 3.94; C20 1.45 -1.45 2.09; O21 2.02 -2.04 2.94; Ir(s) -1.39 -1.27 0.07; Ir(s) 1.36 -1.25 0.06; Ir(s) -0.02 1.19 -0.20; Ir(s) -4.04 -1.19 -0.10; Ir(s) -2.69 1.11 -0.01; O(l) -1.40 -4.39 1.21; O(l) -5.39 2.70 1.22; O(l) -4.15 -4.30 1.24"}, "doubts": ["Some of these results are doubtful; see the notes after them."], "notes_on_the_results": {"doubts": ["Ir(EtCp)(CO)2* on the clean face has a ring that lies on the slab, and holds its Ir by only one carbon, so it's well on the way to splitting."]}, "run_times": ["a search for a fragment's layers with the learned potential PET-MAD (179 atoms): 2,130 s on 16 vCPUs (AMD EPYC).", "anneals by molecular dynamics, and relaxations with a learned potential, and not DFT (162 atoms): 146 s on one shared H100.", "relaxations with a learned potential, and not DFT, 2 runs (162 to 183 atoms): 1 to 2 s each on one shared H100.", "rev-vdW-DF2 relaxation of a slab in our DFT code, 9 runs (162 to 183 atoms): 179 to 1,574 s each on 16 vCPUs (AMD EPYC, Intel Xeon).", "a run of our DFT code that needed more memory, 4 runs (162 to 183 atoms): 199 to 527 s each on 16 vCPUs (AMD EPYC, Intel Xeon).", "rev-vdW-DF2 single point on a slab in our DFT code, with a search for lower electronic states, 4 runs (162 to 183 atoms): 723 to 978 s each on 32 vCPUs (AMD EPYC, Intel Xeon).", "a search for a fragment's poses with the learned potential PET-MAD (171 atoms): 3,372 s on 16 vCPUs (AMD EPYC).", "a search for a fragment's poses among spectators with the learned potential PET-MAD (183 atoms): 2,201 s on 16 vCPUs (Intel Xeon).", "r²SCAN+rVV10 single point on a slab in our DFT code, with a search for lower electronic states, 3 runs (162 to 183 atoms): 968 to 3,648 s each on 16 vCPUs (AMD EPYC, Intel Xeon).", "optB88-vdW single point on a slab in our DFT code, with a search for lower electronic states, 3 runs (162 to 183 atoms): 267 to 441 s each on 16 vCPUs (AMD EPYC, Intel Xeon).", "RPBE single point on a slab in our DFT code, with a search for lower electronic states, 3 runs (162 to 183 atoms): 201 to 295 s each on 16 vCPUs (AMD EPYC, Intel Xeon).", "rev-vdW-DF2 single point on a slab in our DFT code, with a search for lower electronic states (162 atoms): 91 s on 16 vCPUs (AMD EPYC).", "rev-vdW-DF2 force constants of an adsorbate by finite differences in our DFT code, 4 runs (183 atoms): 2,088 to 7,674 s each on 16 vCPUs (AMD EPYC, Intel Xeon).", "rev-vdW-DF2 relaxation with a molecule's height held in our DFT code, with the learned potential PET-MAD choosing the steps, 2 runs (183 atoms): 622 to 927 s each on 16 vCPUs (AMD EPYC)."]}